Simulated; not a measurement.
{"film": "amorphous InGaZnO₄ (cooled at 270 K/ps)", "defect": "one H in an oxygen vacancy", "method": "Plane-wave PAW DFT in VASP 6.6.1, with the potentials In_d, Ga_d_GW, Zn, O and H, at 450 eV, in a periodic amorphous cell of about 72 metal atoms, made self-consistent at the one k-point (¼, ¼, ¼). Each run begins with a rough one in PBEsol, which in a charged cell gives a BRMIX warning, as it starts from neutral atoms. Every run is a single point at a structure that r²SCAN relaxed in our DFT code, in a cell that a learned potential had quenched. A defect's structure is a minimum from a search about one site. It needn't be the lowest there, nor its charge the stable one. The cell has one defect for about 100 O, and a uniform background cancels any charge. Its O are matched to the perfect film's by the least movement, which also names any vacant site, and a distance from the defect is from the nearest of that site and its H. r²SCAN and LAK are meta-GGAs, and HSE06 is a screened hybrid. A quadrupole coupling, as NMR sees it, is C_Q = eQV_zz/h, where V_zz is the largest principal value in size of the electric field gradient at the nucleus, with the atoms at rest and no spin. η is that tensor's asymmetry, from 0 to 1, and near 1 the sign of C_Q means little. Q is 2.85783 for ²H, −25.58 for ¹⁷O, 772 for ¹¹⁵In, 107 for ⁷¹Ga and 122 for ⁶⁷Zn, in mb (Pyykkö, Mol. Phys. 116, 1328, 2018), the last good to 8%. The cores are frozen, so their polarisation is left out. The atoms described are any H, any hydroxyl's O, the nearest metal to any H on metal and, where electrons are trapped, the nearby metal or pair of metals whose spheres gain most s electrons in r²SCAN. Beside an H, those must also match the metals that hold the electrons in our DFT code. If that leaves no O or no metal, the most changed one is added, which is that within 4 Å whose 1s level the defect moves most, up or down. In, Ga and Zn count as bonded to O within 2.65, 2.35 and 2.5 Å, and to H within 2.45, 2.2 and 2.25, and H to O within 1.3.", "film's_making": "The film is modelled by 8 cubic, periodic and stoichiometric cells of 168 atoms, with no surface and no hydrogen of their own. A learned potential cooled each from a melt, at 270 K/ps from 1,900 to 700 K, at no pressure. r²SCAN relaxed the cells to zero pressure, though a cube keeps a shear stress of about 1 GPa, and aged them: it put a vacancy (neutral, and +2) or a proton at each O, or a hydride beside each metal atom, relaxed, undid that and relaxed again, and kept any form that was over 0.04 eV lower with no O–O or metal–metal bond. A wider search can still find lower ones. A sputtered or ALD film isn't made so, and its structure may differ.", "known_errors": "Against PySCF's r²SCAN with all electrons in 11 small molecules, the gradients at In, Ga and Zn were on average 10 to 12% too small with the usual potentials, and 2 to 4% with semicore ones, which free the next s and p shells. With either they were about 4% too small at O, and 3% too large at H. In four cells of amorphous InGaZnO₄, semicore potentials raised In's by 10%, Ga's by 9% and Zn's by 4%. No value here is corrected for that. In five defects' cells with the usual potentials, a cutoff of 600 eV or four k-points moved an element's in r²SCAN by under 1% on average. No larger cell was tried, and no second code has repeated a film.", "lab_check": "Against seven measured couplings of Zn, Ga and O in crystalline oxides and hydroxides, r²SCAN's median miss was 20%, which misses our bar of 15%, LAK's 20% and HSE06's 18%. r²SCAN's were 20 to 26% too small at three Ga, 43% at the one Zn, and up to 17% too large at three O. With semicore potentials, which we tried afterwards, its median miss was 18%. We found none at In or H, or in a film.", "series": "Quadrupole couplings: single H atoms in oxygen vacancies in amorphous InGaZnO₄ (cooled at 270 K/ps)", "cell": {"name": "cell 4, site 79", "atoms_with_no_defect": "In24 Ga24 Zn24 O96", "side_Å": 12.87, "film's_density_g/cm³": 5.75}, "charge": "−1", "hydrogen_is": "H on metal", "metals_about_the_vacant_site_in_the_perfect_film": "InGaZn2", "atoms_within_4_Å_of_the_defect_or_described_below,_by_their_numbers_in_this_cell,_xyz_in_Å": "the vacant site: 0.55 -0.18 -0.45; H 167: 0.00 0.00 0.00; Zn 61: -0.87 -1.25 -0.49; Zn 58: -1.20 1.28 -0.03; In 13: 1.33 0.82 -2.05; Ga 26: 2.69 -0.40 -0.17; O 81: -2.57 -0.05 -0.60; O 165: -0.35 -2.42 1.09; O 113: -0.29 2.26 -1.46; O 161: -1.00 1.72 1.87; O 106: 2.41 0.17 1.57; In 12: 1.05 1.67 2.30; O 139: -0.25 0.23 -3.35; O 73: 2.73 -2.33 -0.48; O 87: -1.14 -2.84 -1.49; Ga 27: -1.53 -2.12 2.39; O 133: -2.69 -0.65 2.30; O 121: 2.40 -0.93 -3.58; O 122: 1.77 3.15 0.94; O 148: 3.28 2.36 -1.41; Zn 52: 0.47 3.80 -0.52; Zn 67: -0.34 -3.95 -0.05; Zn 60: -1.29 1.90 -3.20; Ga 47: -2.22 1.00 3.07; O 98: 4.49 -0.19 -0.78", "about_this_form": ["In r²SCAN this form's highest filled level lies over the conduction edge or within 0.3 eV of it, so in a larger cell the band may take its electrons.", "Its H is bonded as at charge +1, and metals nearby trap the two further electrons. Except in Ga-rich films with no In, such forms nearly always lie over their site's form at +1 in HSE06, even with the Fermi level at the conduction edge.", "The film doesn't go back once this defect is undone, so its changes include a lasting rearrangement."], "nuclei": [{"nucleus": "²H of atom 167", "is": "an H on metal", "neighbours_(and_how_many_O_each_metal_has)": "Zn at 1.60 Å (3 O), Zn at 1.76 Å (3 O); nearest O at 2.64 and 2.67 Å", "C_Q_MHz": {"r²SCAN": 0.048, "LAK": 0.05, "HSE06": 0.049}, "η": {"r²SCAN": 0.81, "LAK": 0.8, "HSE06": 0.83}}, {"nucleus": "¹⁷O of atom 165", "is": "the most changed O within 4 Å", "neighbours_(and_how_many_O_each_metal_has)": "Ga at 1.78 Å (4 O), Zn at 1.91 Å (4 O), Zn at 2.03 Å (3 O)", "from_the_defect_Å": 2.67, "in_the_perfect_film": "Ga at 1.83 Å (4 O), Ga at 1.88 Å (4 O), Zn at 1.97 Å (4 O)", "moved_from_there_Å": 0.45, "in_the_perfect_film_in_r²SCAN": {"C_Q_MHz": 5.98, "η": 0.54}, "C_Q_MHz": {"r²SCAN": -4.71, "LAK": -4.51, "HSE06": -4.83}, "η": {"r²SCAN": 0.61, "LAK": 0.58, "HSE06": 0.6}}, {"nucleus": "⁶⁷Zn of atom 61", "is": "the nearest metal to an H on metal", "neighbours": "O at 1.90, 2.03 and 2.09 Å; H at 1.60 Å; nearest metal Zn at 2.60 Å", "from_the_defect_Å": 1.6, "in_the_perfect_film": "O at 1.88, 1.96, 2.05 and 2.07 Å; nearest metal Zn at 2.75 Å", "moved_from_there_Å": 1.16, "in_the_perfect_film_in_r²SCAN": {"C_Q_MHz": -25.4, "η": 0.34}, "C_Q_MHz": {"r²SCAN": -34.1, "LAK": -34.6, "HSE06": -35.7}, "η": {"r²SCAN": 0.94, "LAK": 0.94, "HSE06": 0.89}}, {"nucleus": "¹¹⁵In of atom 13", "is": "a metal with a share of the trapped electrons", "neighbours": "O at 2.13, 2.21, 2.25, 2.55 and 2.56 Å; nearest metal Ga at 2.62 Å", "from_the_defect_Å": 2.05, "in_the_perfect_film": "O at 2.13, 2.14, 2.20, 2.23, 2.23 and 2.24 Å; nearest metal Zn at 3.03 Å", "moved_from_there_Å": 0.17, "s_electrons_gained_in_r²SCAN": 0.16, "in_the_perfect_film_in_r²SCAN": {"C_Q_MHz": -149, "η": 0.41}, "C_Q_MHz": {"r²SCAN": -417, "LAK": -428, "HSE06": -443}, "η": {"r²SCAN": 0.17, "LAK": 0.17, "HSE06": 0.16}}, {"nucleus": "⁷¹Ga of atom 26", "is": "a metal with a share of the trapped electrons", "neighbours": "O at 1.85, 1.92 and 1.95 Å; nearest metal In at 2.62 Å", "from_the_defect_Å": 2.16, "in_the_perfect_film": "O at 1.84, 1.84, 1.88 and 1.88 Å; nearest metal Zn at 3.14 Å", "moved_from_there_Å": 1.76, "s_electrons_gained_in_r²SCAN": 0.11, "in_the_perfect_film_in_r²SCAN": {"C_Q_MHz": 7.9, "η": 0.97}, "C_Q_MHz": {"r²SCAN": 17.6, "LAK": 18.7, "HSE06": 18.4}, "η": {"r²SCAN": 0.63, "LAK": 0.68, "HSE06": 0.64}}], "other_atoms_within_4_Å": {"columns": "the atom (and its neighbours), its distance from the defect in Å, C_Q in MHz in the perfect film in r²SCAN, the same here in r²SCAN, LAK and HSE06, and η here in r²SCAN", "rows": ["Zn 58 (3 O and 1 H, was 4 O) 1.76 25.9 18.7 18.8 18.7 0.39", "O 81 (GaZn3) 2.64 -2.84 -2.25 -2.08 -2.41 0.42", "O 113 (InZn3) 2.71 2.24 1.89 1.80 1.88 0.51", "O 161 (InGaZn) 2.73 5.59 5.59 5.21 5.79 0.26", "O 106 (InGa2) 2.77 5.94 5.61 5.16 5.86 0.59", "In 12 (5 O) 3.03 -116 164 163 174 0.90", "O 139 (In2Zn, was In2Zn2) 3.03 2.22 4.16 3.82 4.37 0.61", "O 73 (InGa2) 3.05 5.22 4.80 4.48 4.97 0.43", "O 87 (InZn3) 3.32 2.40 2.66 2.55 2.71 0.26", "Ga 27 (4 O) 3.54 12.3 -23.1 -23.0 -24.2 0.46", "O 133 (Ga2Zn2) 3.60 4.57 4.38 4.18 4.52 0.82", "O 121 (In4, was In3) 3.70 3.67 4.16 3.98 4.39 0.66", "O 122 (In2Zn2) 3.73 3.31 2.71 2.58 2.81 0.92", "O 148 (In3Ga) 3.85 2.58 2.73 2.68 2.87 0.92", "Zn 52 (4 O) 3.87 20.8 18.4 18.7 18.9 0.04", "Zn 67 (4 O) 3.89 25.9 30.6 31.1 31.1 0.42", "Zn 60 (4 O) 3.91 22.8 14.8 15.1 14.9 0.59", "Ga 47 (4 O) 3.92 -17.4 -14.5 -14.5 -15.0 0.94", "O 98 (Ga2Zn, was InGaZn) 3.95 4.27 5.18 4.84 5.34 0.53"]}, "run_times": ["r²SCAN ground state, with core levels and field gradients, in VASP, 2 runs (168 atoms): 435 to 773 s each on 16 vCPUs (Intel Xeon).", "LAK ground state, with core levels and field gradients, in VASP (168 atoms): 818 s on 16 vCPUs (Intel Xeon).", "HSE06 ground state, with core levels and field gradients, in VASP (168 atoms): 2,478 s on 16 vCPUs (Intel Xeon)."]}